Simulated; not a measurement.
{"material": "amorphous SiO₂/largely crystalline HfO₂ with an oxide layer of 75% Sc and 25% Al", "family": "dipole layers between amorphous silica and largely crystalline hafnia", "design": {"dopant": "Sc", "codopant": "Al", "share": 25}, "added_cations_1e14_per_cm2": {"Al": 1.81, "Sc": 5.44}, "method": "Learned potentials made this structure. NEP89 quenched the two films, and PET-MAD relaxed them, and then, with every mass set to 25 u, melted the middle of the stack at 5000 K, held it at 3200 K for 4.5 ps, cooled it to 1400 K in 9 ps and then to 100 K, and relaxed it. r²SCAN at 500 eV (PAW, Γ point, dipole correction) then relaxed it for up to 12 steps, towards 0.12 eV/Å. Atoms tagged 0 stayed where the potentials put them, and those tagged 2 moved as one body. The undoped stacks' and crystalline oxides' values were calculated beforehand in the DFT code, with the same PAW files. A threshold shift is the vacuum step of a blank, which is the same stack with a layer of HfO₂, less this stack's.", "check_against_measurements": "This method missed its check: for six elements, differences between mean shifts were 0.32 V off, where 0.25 was allowed and predicting no change gives 0.44. That supports a large change's direction, and not its size. The other quantities are unchecked. Measured with Al alone, in other stacks: +40 mV for each 10¹⁴/cm² (Suarez-Segovia et al., IEEE Electron Device Letters), and +0.12 V for 0.56 nm of its oxide (Zheng et al., IEEE Transactions on Electron Devices, 2022). Measured with Sc alone, in other stacks: −0.05 V for a whole film of its oxide, with fixed charge taken out (Adachi et al., ECS Transactions 11(4), 157, 2007).", "limits": "There is no silicon channel, gate metal or fixed charge, and the layer was put at the interface by hand. The potentials have no explicit long-range electrostatics. PET-MAD's energies favour large dipoles more than r²SCAN's do, so it probably exaggerates differences between layers. The slab's free faces can set its gap. The melt's height is fixed by an assumed volume for each oxide, which the added thickness mostly repeats.", "note": "This is one small glass. Its step scatters from glass to glass by 0.6 to 1.2 V, depending on the layer, so only the mean of many is a prediction. A state's shares are as the DFT code divides it among the atoms, and another division would give other shares.", "zero_of_the_shifts": "The blank only adds HfO₂ to HfO₂, which should shift nothing, yet its vacuum step lies 0.26 ± 0.05 V from that of the stack with no layer, for an unknown cause. So the zero of these shifts is unsure by about that much, and those from the blank were mostly more negative than the measured ones. This layer's mean shift is negative from the blank and positive from the stack with no layer, so the calculation doesn't show which way it moves a threshold.", "threshold_shift_of_all_cells_V": {"mean": -0.063, "standard_error": 0.067, "cells": 127, "mean_from_the_stack_with_no_layer": 0.198}, "r2SCAN": {"vacuum_step_hafnia_less_silica_eV": -1.962, "slab_gap_eV": 4.06, "highest_filled_state_shares": {"Si": 0.04, "O": 0.94, "Hf": 0.0, "Sc": 0.02, "Al": 0.0}, "lowest_empty_state_shares": {"Si": 0.0, "O": 0.39, "Hf": 0.61, "Sc": 0.0, "Al": 0.0}, "threshold_shift_V": -0.059, "largest_force_left_eV_per_angstrom": 0.058, "dopants": {"Al": {"effective_coordination_number": 4.03, "oxygen_bond_angstrom": 1.792, "share_of_its_oxygens_on_Si": 0.75, "share_of_its_oxygens_on_Hf": 0.38}, "Sc": {"effective_coordination_number": 4.46, "oxygen_bond_angstrom": 2.05, "share_of_its_oxygens_on_Si": 0.52, "share_of_its_oxygens_on_Hf": 0.48}}, "Si_O_Si_bridges": 39, "oxygens_on_one_Si": 18, "O_O_bonds": 0}, "structure_from_the_learned_potentials": {"cell_angstrom": [10.5, 10.5, 29.0], "elements": "Si O O Si O O Si O O O O O O O O O O O Si Si O Si O O O O Si Si O O Si O O Si Si O Si O Si Si O O O O Si Si O O O O O O O Si Si O O O Si Si Si O O Si O O O Si O O O Si O Hf Hf O Hf O O O Hf O O Hf O O O O O O Hf Hf Hf O O O O Hf O Hf Hf O O Hf Hf O O Hf O Hf Hf O Hf O Hf O Hf O O O O O Hf O O Hf O O O Hf O O O O O O O O O O O Hf O Hf O O O O Sc O Sc O Al O O Al O O Sc Sc O Sc O Sc", "tags": "11011001011100100110111101100100010001010000011110010010001101101000101011122212211221222112121122221112122112222112111122112212112121122122111211111111111111111111", "positions_angstrom": [[5.478, 9.789, 10.962], [3.318, 6.627, 10.052], [6.627, 9.704, 5.636], [9.581, 10.324, 12.355], [6.861, 4.919, 13.145], [6.718, 4.893, 7.829], [4.509, 2.993, 8.542], [5.872, 2.938, 9.393], [7.6, 8.615, 7.927], [8.532, 9.262, 17.964], [4.288, 4.479, 13.597], [6.878, 9.571, 10.173], [5.556, 5.339, 5.492], [1.045, 4.351, 6.153], [4.142, 9.734, 10.057], [8.348, 3.036, 8.493], [1.243, 9.675, 5.766], [7.685, 4.539, 10.41], [0.587, 2.394, 12.144], [0.204, 8.68, 6.543], [2.207, 6.31, 12.418], [5.823, 8.428, 13.418], [3.581, 0.401, 15.952], [4.864, 7.697, 14.486], [4.457, 6.346, 7.612], [7.787, 9.476, 15.458], [1.922, 6.488, 10.846], [7.862, 9.688, 6.712], [9.864, 2.401, 6.456], [1.886, 2.635, 11.123], [4.021, 10.445, 8.652], [7.293, 3.114, 6.044], [2.915, 6.08, 5.519], [0.906, 3.509, 10.08], [3.371, 5.82, 8.675], [4.822, 3.277, 6.963], [7.117, 3.914, 9.073], [9.649, 9.06, 13.44], [1.555, 5.878, 6.408], [5.773, 4.021, 13.921], [3.652, 4.265, 9.092], [3.831, 10.454, 5.532], [1.917, 5.953, 7.99], [3.85, 1.557, 8.742], [6.113, 4.17, 6.491], [3.112, 1.705, 16.776], [6.676, 6.99, 10.149], [0.614, 3.354, 13.468], [5.529, 0.702, 11.688], [1.891, 1.73, 6.385], [5.171, 9.845, 7.67], [10.084, 3.018, 10.968], [8.015, 0.734, 7.201], [0.844, 2.901, 6.889], [8.557, 8.458, 14.506], [9.223, 9.119, 6.034], [2.683, 10.059, 7.817], [0.941, 3.118, 8.503], [10.379, 8.652, 9.761], [7.454, 8.202, 9.483], [2.395, 0.167, 6.33], [1.071, 5.113, 10.453], [9.218, 5.857, 13.09], [8.362, 2.306, 7.022], [1.038, 7.781, 10.474], [4.749, 7.971, 5.613], [0.517, 7.113, 6.151], [4.431, 6.442, 5.998], [9.012, 7.77, 9.879], [0.293, 8.938, 8.15], [10.022, 9.882, 10.809], [5.069, 9.499, 6.071], [10.373, 2.518, 17.684], [6.393, 2.247, 19.384], [8.968, 3.959, 17.873], [3.885, 9.236, 21.688], [5.003, 7.488, 21.977], [6.368, 0.485, 23.45], [1.342, 6.447, 14.743], [3.884, 5.742, 21.689], [5.0, 0.487, 21.975], [0.553, 8.396, 17.451], [10.325, 3.982, 19.806], [7.666, 9.231, 23.078], [3.885, 2.239, 21.687], [0.045, 7.434, 19.797], [9.136, 5.734, 21.689], [6.412, 2.231, 21.491], [8.81, 0.481, 23.5], [8.974, 7.248, 15.555], [8.157, 0.445, 16.848], [2.418, 9.235, 23.082], [1.128, 5.519, 19.449], [3.561, 3.989, 23.501], [6.253, 4.279, 15.491], [5.166, 3.97, 19.713], [8.81, 3.98, 23.499], [5.0, 3.99, 21.975], [8.815, 7.483, 23.506], [7.663, 2.23, 23.076], [4.982, 9.597, 15.887], [7.819, 7.45, 19.464], [2.627, 6.441, 18.501], [2.415, 2.237, 23.077], [4.153, 7.817, 18.399], [1.119, 3.988, 23.451], [9.137, 9.231, 21.688], [1.008, 9.215, 19.297], [9.506, 1.053, 15.63], [10.254, 7.483, 21.98], [10.25, 3.982, 21.976], [1.166, 9.226, 21.498], [7.665, 5.732, 23.078], [0.187, 0.47, 19.813], [6.876, 9.392, 19.403], [3.567, 7.49, 23.508], [1.084, 2.252, 19.247], [5.356, 7.562, 19.964], [5.696, 9.052, 17.732], [5.392, 0.502, 19.873], [6.414, 9.229, 21.494], [6.373, 7.483, 23.451], [1.74, 6.918, 16.591], [2.32, 3.924, 19.061], [6.369, 3.986, 23.449], [2.415, 5.738, 23.081], [7.396, 2.641, 17.339], [1.162, 2.231, 21.493], [0.135, 5.735, 17.67], [9.174, 7.378, 17.86], [6.413, 5.733, 21.493], [9.296, 4.119, 15.736], [1.163, 5.731, 21.495], [2.472, 1.279, 18.212], [7.706, 3.943, 19.499], [3.561, 0.489, 23.5], [9.135, 2.23, 21.685], [7.958, 5.736, 17.608], [1.124, 7.482, 23.456], [1.119, 0.487, 23.45], [7.735, 0.737, 19.022], [6.632, 5.743, 19.348], [5.229, 6.017, 17.952], [10.251, 0.482, 21.976], [3.364, 8.214, 16.524], [2.887, 9.08, 19.229], [7.343, 7.809, 13.494], [6.056, 2.364, 14.03], [8.14, 5.424, 14.843], [3.178, 5.452, 16.16], [0.165, 2.576, 15.482], [6.21, 0.771, 16.257], [6.513, 0.905, 13.077], [5.25, 8.482, 11.941], [2.079, 2.561, 15.929], [6.076, 2.554, 16.087], [4.502, 2.672, 17.056], [5.772, 9.976, 13.983], [3.874, 4.57, 17.85], [3.451, 6.099, 14.254], [8.147, 0.511, 12.609], [0.552, 5.393, 13.26], [0.258, 0.92, 12.703], [7.707, 5.993, 11.572]]}, "structure_after_r2SCAN": {"cell_angstrom": [10.5, 10.5, 29.0], "elements": "Si O O Si O O Si O O O O O O O O O O O Si Si O Si O O O O Si Si O O Si O O Si Si O Si O Si Si O O O O Si Si O O O O O O O Si Si O O O Si Si Si O O Si O O O Si O O O Si O Hf Hf O Hf O O O Hf O O Hf O O O O O O Hf Hf Hf O O O O Hf O Hf Hf O O Hf Hf O O Hf O Hf Hf O Hf O Hf O Hf O O O O O Hf O O Hf O O O Hf O O O O O O O O O O O Hf O Hf O O O O Sc O Sc O Al O O Al O O Sc Sc O Sc O Sc", "tags": "11011001011100100110111101100100010001010000011110010010001101101000101011122212211221222112121122221112122112222112111122112212112121122122111211111111111111111111", "positions_angstrom": [[5.569, 9.969, 10.951], [3.307, 6.648, 10.045], [6.627, 9.704, 5.636], [9.727, 10.57, 12.247], [7.006, 5.328, 13.041], [6.718, 4.893, 7.829], [4.509, 2.993, 8.542], [5.873, 2.946, 9.394], [7.6, 8.615, 7.927], [8.815, 9.782, 17.917], [4.464, 4.777, 13.551], [6.94, 9.725, 10.122], [5.556, 5.339, 5.492], [1.045, 4.351, 6.153], [4.209, 9.802, 10.087], [8.348, 3.036, 8.493], [1.243, 9.675, 5.766], [7.692, 4.583, 10.387], [0.699, 2.624, 12.138], [0.204, 8.68, 6.543], [2.181, 6.298, 12.387], [5.995, 8.712, 13.47], [3.822, 0.979, 15.847], [4.988, 7.998, 14.483], [4.457, 6.346, 7.612], [8.093, 9.978, 15.397], [1.891, 6.526, 10.819], [7.862, 9.688, 6.712], [9.864, 2.401, 6.456], [1.966, 2.86, 11.092], [4.021, 10.445, 8.652], [7.293, 3.114, 6.044], [2.915, 6.08, 5.519], [0.921, 3.626, 10.039], [3.371, 5.82, 8.675], [4.822, 3.277, 6.963], [7.117, 3.914, 9.073], [9.816, 9.334, 13.346], [1.555, 5.878, 6.408], [5.972, 4.352, 13.79], [3.652, 4.265, 9.092], [3.831, 10.454, 5.532], [1.917, 5.953, 7.99], [3.85, 1.557, 8.742], [6.113, 4.17, 6.491], [3.377, 2.249, 16.733], [6.7, 7.101, 10.147], [0.745, 3.605, 13.442], [5.618, 0.9, 11.637], [1.891, 1.73, 6.385], [5.171, 9.845, 7.67], [10.135, 3.147, 10.976], [8.015, 0.734, 7.201], [0.844, 2.901, 6.889], [8.769, 8.865, 14.495], [9.223, 9.119, 6.034], [2.683, 10.059, 7.817], [0.941, 3.118, 8.503], [10.421, 8.745, 9.767], [7.472, 8.319, 9.495], [2.395, 0.167, 6.33], [1.015, 5.239, 10.294], [9.375, 6.187, 13.032], [8.362, 2.306, 7.022], [1.056, 7.872, 10.508], [4.749, 7.971, 5.613], [0.517, 7.113, 6.151], [4.431, 6.442, 5.998], [9.025, 7.898, 9.962], [0.293, 8.938, 8.15], [10.127, 10.058, 10.719], [5.069, 9.499, 6.071], [10.654, 3.069, 17.624], [6.682, 2.774, 19.31], [9.254, 4.504, 17.775], [4.21, 9.789, 21.619], [5.327, 8.04, 21.908], [6.692, 1.037, 23.381], [1.578, 7.024, 14.693], [4.208, 6.294, 21.62], [5.325, 1.039, 21.906], [0.82, 8.938, 17.383], [10.627, 4.534, 19.746], [7.99, 9.783, 23.009], [4.21, 2.791, 21.618], [0.354, 7.977, 19.736], [9.46, 6.286, 21.62], [6.736, 2.783, 21.422], [9.134, 1.033, 23.431], [9.232, 7.687, 15.542], [8.419, 0.936, 16.776], [2.742, 9.787, 23.013], [1.413, 6.065, 19.378], [3.886, 4.541, 23.432], [6.484, 4.656, 15.356], [5.483, 4.521, 19.662], [9.134, 4.532, 23.43], [5.324, 4.542, 21.906], [9.139, 8.035, 23.437], [7.987, 2.782, 23.007], [5.164, 10.112, 15.853], [8.11, 7.959, 19.381], [2.928, 6.934, 18.404], [2.739, 2.789, 23.008], [4.436, 8.33, 18.348], [1.443, 4.54, 23.382], [9.461, 9.783, 21.619], [1.29, 9.762, 19.221], [9.821, 1.514, 15.617], [10.578, 8.035, 21.911], [10.574, 4.534, 21.907], [1.49, 9.778, 21.429], [7.99, 6.284, 23.009], [0.476, 1.024, 19.756], [7.16, 9.902, 19.329], [3.891, 8.042, 23.439], [1.368, 2.8, 19.186], [5.666, 8.115, 19.892], [5.96, 9.575, 17.667], [5.682, 1.049, 19.806], [6.738, 9.781, 21.425], [6.698, 8.035, 23.382], [2.016, 7.481, 16.515], [2.606, 4.454, 18.998], [6.693, 4.538, 23.38], [2.739, 6.29, 23.012], [7.702, 3.149, 17.228], [1.486, 2.783, 21.424], [0.408, 6.272, 17.607], [9.441, 7.898, 17.769], [6.737, 6.285, 21.424], [9.638, 4.696, 15.581], [1.487, 6.283, 21.426], [2.72, 1.773, 18.146], [8.015, 4.458, 19.403], [3.885, 1.041, 23.431], [9.459, 2.782, 21.616], [8.205, 6.245, 17.528], [1.448, 8.034, 23.387], [1.444, 1.039, 23.382], [8.01, 1.265, 18.944], [6.915, 6.251, 19.266], [5.503, 6.54, 17.877], [10.575, 1.034, 21.907], [3.612, 8.8, 16.51], [3.156, 9.553, 19.205], [7.506, 8.106, 13.662], [6.298, 2.719, 13.863], [8.256, 5.898, 14.735], [3.418, 5.97, 16.062], [0.442, 3.039, 15.477], [6.455, 1.251, 16.193], [6.674, 1.209, 12.959], [5.451, 8.699, 11.985], [2.373, 3.188, 15.937], [6.323, 3.01, 16.057], [4.781, 3.166, 17.054], [5.978, 10.293, 13.96], [4.122, 5.108, 17.749], [3.609, 6.432, 14.114], [8.291, 0.762, 12.483], [0.618, 5.681, 13.541], [0.42, 1.122, 12.633], [7.928, 6.141, 11.392]]}, "run_times": ["melt and quench of 2 cells with the learned potential PET-MAD, 64 runs (164 atoms): 2,057 to 5,938 s each on 4 vCPUs (AMD EPYC, Intel Xeon).", "r²SCAN relaxation, 128 runs (164 atoms): 103 to 852 s each on 16 vCPUs (AMD EPYC, Intel Xeon).", "HSE06 single point, 4 runs (164 atoms): 403 to 654 s each on 16 vCPUs (AMD EPYC)."]}